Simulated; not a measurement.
{"formula": "Ba2MgO3", "space_group": "C2/c", "property": "Seebeck coefficient against doping and temperature", "of": {"carriers": "electrons"}, "method": {"name": "Boltzmann equation at a constant relaxation time, on r²SCAN's bands with spin–orbit coupling", "program": "The DFT code and BoltzTraP2 26.3.1", "known_error": "In our only tests with gaps over 1 eV in r²SCAN, on three oxides and TiCoSb, whose gaps reach 2.2 eV, it fell short of all 14 measured coefficients, typically by a third. Our checks add no k-points between the lines that a note describes, so a value can occasionally be off by several times what they show, above all where many bands cross near an edge, as in a supercell."}, "notes": ["Each mass is that of one parabolic band with as many electrons and the same conductivity or Seebeck coefficient.", "The values without an axis are for grains of all orientations side by side. In so low a symmetry the axes are the conductivity's principal ones, which are found anew at each doping and temperature.", "While one sign of carrier conducts, the coefficient depends on how the relaxation time changes with energy, and not on its length. The second set of values has scattering in proportion to the density of states, which in doped crystals missed measurements by more, nearly always falling short, and sometimes had the wrong sign.", "The highest power factor is sought among the dopings of 10¹⁷ to 10²¹ per cm³ that give the coefficient the carriers' own sign, and leave the Fermi level within 0.5 eV of the gap.", "Doping only moves the Fermi level in the static crystal's bands, which is crude at 10²¹ per cm³. Phonon drag and polarons are left out, and whether the crystal can be so doped or so heated isn't calculated.", "The remaining notes are on the crystal's structure and ground state.", "The gap in r²SCAN is typically 20 to 30% too narrow, by our tests."], "structure": {"cell": {"a": 5.905, "b": 11.415, "c": 12.616, "beta": 93}, "sites": [["Ba", "8f", 0.2358, 0.2054, 0.3496], ["Ba", "8f", 0.2417, 0.1064, 0.9247], ["Mg", "8f", 0.2342, 0.4992, 0.8342], ["O", "4e", 0, 0.002, 0.25], ["O", "4e", 0, 0.413, 0.25], ["O", "8f", 0.1758, 0.3319, 0.8677], ["O", "8f", 0.2214, 0.0973, 0.5368]], "relaxed_in": "r²SCAN", "starting_structure": "a calculated one from the Materials Project"}, "values": {"net_doping_per_cm3": [1e+18, 1e+19, 1e+20, 1e+21], "seebeck_coefficient_microvolt_per_K": {"300 K": [-607, -409, -219, -62], "600 K": [-688, -490, -293, -110], "900 K": [-732, -533, -336, -146]}, "seebeck_coefficient_with_scattering_by_density_of_states_microvolt_per_K": {"300 K": [-551, -356, -182, -48], "600 K": [-653, -455, -262, -85], "900 K": [-697, -499, -302, -113]}, "seebeck_coefficient_by_axis_microvolt_per_K": {"best conducting": {"300 K": [-600, -403, -214, -58], "600 K": [-682, -484, -288, -108], "900 K": [-728, -530, -332, -145]}, "second": {"300 K": [-615, -418, -225, -61], "600 K": [-690, -492, -294, -108], "900 K": [-729, -530, -332, -139]}, "third": {"300 K": [-598, -402, -223, -79], "600 K": [-710, -512, -318, -136], "900 K": [-763, -564, -367, -176]}}, "conductivity_over_relaxation_time_1e18_per_ohm_m_s": {"300 K": [0.02, 0.2, 2.0, 20], "600 K": [0.02, 0.2, 2.0, 20], "900 K": [0.02, 0.2, 1.9, 19]}, "conductivity_over_relaxation_time_by_axis_1e18_per_ohm_m_s": {"best conducting": {"300 K": [0.031, 0.31, 3.0, 28], "600 K": [0.029, 0.29, 2.9, 27], "900 K": [0.028, 0.28, 2.8, 26]}, "second": {"300 K": [0.026, 0.26, 2.6, 27], "600 K": [0.026, 0.26, 2.6, 26], "900 K": [0.026, 0.26, 2.6, 25]}, "third": {"300 K": [0.0046, 0.045, 0.42, 5.4], "600 K": [0.0048, 0.048, 0.48, 5.7], "900 K": [0.0053, 0.053, 0.54, 6.0]}}, "fermi_level_above_the_conduction_band_bottom_eV": {"300 K": [-0.11, -0.05, 0.01, 0.16], "600 K": [-0.28, -0.16, -0.04, 0.15], "900 K": [-0.47, -0.29, -0.11, 0.12]}, "conductivity_mass_in_electron_masses": {"300 K": [1.4, 1.4, 1.4, 1.4], "600 K": [1.4, 1.4, 1.4, 1.4], "900 K": [1.4, 1.4, 1.4, 1.5]}, "seebeck_mass_in_electron_masses": {"300 K": [2.4, 2.4, 2.4, 2.1], "600 K": [2.3, 2.3, 2.2, 2.0], "900 K": [2.1, 2.1, 2.1, 2.0]}, "highest_power_factor_over_relaxation_time_1e10_W_per_m_K2_s": {"300 K": 11, "600 K": 26, "900 K": 41}, "doping_at_that_power_factor_per_cm3": {"300 K": 3e+20, "600 K": 5e+20, "900 K": 8e+20}, "seebeck_coefficient_at_that_power_factor_microvolt_per_K": {"300 K": -146, "600 K": -156, "900 K": -161}, "gap_of_these_bands_eV": 4.1}, "ground_state": {"method": "r²SCAN", "program": "dft", "energy_above_hull_meV_per_atom": 31, "magnetic_order": "none"}, "notes_on_the_results": {"notes": ["The bands have a gap of 4.10 eV, against a gap of 4.11 eV without spin–orbit coupling.", "The sums count the calculated bands' states within 1.2 eV of the band edges, with BoltzTraP2's limit on the Fermi function's argument (fd._FD_XMAX) set to 60. For the second set, our script finds the mean squared velocity at each energy in bins of 0.005 meV, on up to eight randomly shifted k-meshes.", "BoltzTraP2 interpolated the bands from 376 k-points that symmetry leaves distinct, and misses further points near the edges by about 1 meV. The crystal's lattice planes lie up to 12.6 Å apart, so each k-point near a band edge was put on a line of 12 across the zone, at right angles to those planes. As a check, the sums were repeated with lines of half as many, and with a Fourier series that is smoother from one line to the next, each time with other random shifts. That changes the given tables of Seebeck coefficients and conductivities by 3% or less, with a coefficient's size taken as at least 86 μV/K and at most 500."]}, "run_times": {"this_property": ["r²SCAN+SOC single point with band energies, 5 runs (24 atoms, 24 k-points): from 14 s (bands at 10 k-points) to 12 min (bands at 126 k-points) on 16 vCPUs, summing to 20 min.", "BoltzTraP2, band interpolation and Boltzmann transport, 3 runs (24 atoms, 32 bands): from 33 s (205 irreducible k-points) to 41 s (376 irreducible k-points) on 4 vCPUs (Intel Xeon), summing to 1.8 min.", "Together these used 5.5 vCPU-hours."]}}